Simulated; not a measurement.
{"formula": "Na2Co2B12O21", "space_group": "C2/c", "property": "magnetic ground state among collinear orders", "method": {"name": "r²SCAN+U (U = 2.3 eV on Co)", "program": "dft", "known_error": "On oxides and halides with a U in our tests, it told rightly whether a magnet has a net moment or is an antiferromagnet in 158 of 184, missed measured ordered moments by 0.3 μB on average, and gave an order to 10 of 11 that really have none. Its competing phases and elements may have used any of our builds. Put on one zero, their energies agreed within 0.13 meV per atom in nine of ten, but about one magnetic run in fifty ended in another state."}, "notes": ["The moments are spins alone, and a site's is that within a sphere whose radius is about 0.4 of its atom's shortest bond.", "A label such as O3 counts that element's sites, in the structure's order.", "In our tests on oxides, the gap in r²SCAN with a U missed measured ones by 0.5 eV on average, and was about as often too wide as too narrow."], "caution": "Some of these results are doubtful; see the notes after them.", "structure": {"cell": {"a": 22.721, "b": 4.566, "c": 17.143, "beta": 123.82}, "sites": [["Na", "8f", 0.1409, 0.0479, 0.4914], ["Co", "8f", 0.0478, 0.0061, 0.1054], ["B", "8f", 0.0143, 0.4495, 0.8271], ["B", "8f", 0.0566, 0.4821, 0.9924], ["B", "8f", 0.0883, 0.1449, 0.798], ["B", "8f", 0.1609, 0.4693, 0.1556], ["B", "8f", 0.1652, 0.2498, 0.2941], ["B", "8f", 0.2453, 0.3703, 0.8175], ["O", "4e", 0, 0.3761, 0.25], ["O", "8f", 0.0274, 0.3735, 0.4069], ["O", "8f", 0.0409, 0.2017, 0.9959], ["O", "8f", 0.0492, 0.2349, 0.706], ["O", "8f", 0.0769, 0.2586, 0.8615], ["O", "8f", 0.1038, 0.366, 0.5744], ["O", "8f", 0.1327, 0.2699, 0.1988], ["O", "8f", 0.1436, 0.0535, 0.3336], ["O", "8f", 0.1949, 0.2824, 0.1213], ["O", "8f", 0.208, 0.32, 0.7239], ["O", "8f", 0.2208, 0.43, 0.3549]], "relaxed_in": "r²SCAN+U (U = 2.3 eV on Co)", "starting_structure": "a measured one from the Crystallography Open Database"}, "values": {"magnetic_order": "antiferromagnetic", "kind_of_order_is_decided_in_this_method": true, "net_moment_μB_per_formula_unit": 0.0, "site_moments_μB": {"Co": [2.6, -2.6], "O3": [0.06, -0.06]}, "list_of_orders": [{"order": "the ground state's order (spins opposed in none of the Co–Co pairs at 3.01 Å, all at 4.57 Å, all at 6.42 Å and half at 7.97 Å)", "energy_meV_per_magnetic_atom": -1.9}, {"order": "spins opposed in none of the Co–Co pairs at 3.01 Å, all at 4.57 Å, none at 6.42 Å and half at 7.97 Å", "energy_meV_per_magnetic_atom": -1.9}, {"order": "spins opposed in none of the Co–Co pairs at 3.01 Å, none at 4.57 Å, all at 6.42 Å and all at 7.97 Å", "energy_meV_per_magnetic_atom": 0.0}, {"order": "spins opposed in none of the Co–Co pairs at 3.01 Å, none at 4.57 Å, all at 6.42 Å and none at 7.97 Å", "energy_meV_per_magnetic_atom": 0.0}, {"order": "parallel spins", "energy_meV_per_magnetic_atom": 0}, {"order": "spins opposed in all of the Co–Co pairs at 3.01 Å, none at 4.57 Å, none at 6.42 Å and none at 7.97 Å", "energy_meV_per_magnetic_atom": 2.5}]}, "ground_state": {"method": "r²SCAN+U", "program": "dft", "energy_above_hull_meV_per_atom": 3}, "notes_on_the_results": {"notes": ["By their coarse meshes of k-points, the list's energies can be several meV off.", "Spins are parallel out to 3.01 Å, and opposed in all of the Co–Co pairs at 4.57 Å and in all at 5.42 Å.", "This is the lowest state found from 14 collinear starts. The list's distances and energies, per Co, are from rougher runs with fewer k-points, on the structure relaxed from parallel spins. With the full k-points, and relaxed only where that promised a gain, this state lies 1.9 meV per Co below parallel spins. Relaxing this order promised next to no gain, so its structure is the one to which the parallel start relaxed. The list leaves out further states, from 0.0 up.", "The electrons with a U may settle in several states, and this is the lowest that a search found in this cell."]}}